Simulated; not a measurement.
{"formula": "Na3MoO4Cl", "space_group": "P4/nmm", "property": "relaxed structure and ground state", "method": {"name": "optB86b-vdW", "program": "VASP 6.6.1", "in_general": "The crystal is relaxed with density functional theory in VASP, a plane-wave PAW code, using optB86b-vdW, a nonlocal van der Waals functional, with spin. DFT starts from a learned potential's guess (PET-MAD or PET-OMat) where that lies near the starting structure, and from the starting structure too where the guess goes far. A few collinear magnetic orders are tried wherever a moment survives, and the relaxation keeps the starting symmetry unless such an order lowers it. All this is at 0 K, for perfectly ordered crystals, without zero-point energy, spin–orbit coupling or a Hubbard U. VASP gives the energies, forces and stresses, and our own optimiser moves the atoms and the cell, with the stress corrected for the finite cutoff."}, "structure": {"origin_choice": 2, "cell": {"a": 7.493, "c": 5.323}, "sites": [["Na", "2c", 0.25, 0.25, 0.3586], ["Na", "4d", 0, 0, 0], ["Mo", "2b", 0.75, 0.25, 0.5], ["O", "8i", 0.25, 0.5601, 0.2986], ["Cl", "2c", 0.25, 0.25, 0.8424]], "relaxed_in": "optB86b-vdW", "starting_structure": "a measured one from the Crystallography Open Database", "before_relaxation": {"space_group": "P4/nmm", "origin_choice": 2, "cell": {"a": 7.494, "c": 5.341}, "sites": [["Na", "2c", 0.25, 0.25, 0.3642], ["Na", "4d", 0, 0, 0], ["Mo", "2b", 0.75, 0.25, 0.5], ["O", "8i", 0.25, 0.5616, 0.3025], ["Cl", "2c", 0.25, 0.25, 0.8478]]}}, "values": {"volume_Å3_per_atom": 16.6, "density_g_per_cm3": 2.94, "formation_energy_eV_per_atom": -2.157, "band_gap_eV": 4.29, "least_direct_gap_eV": 4.32, "magnetic_order": "none"}, "measured": ["Measured at an unlisted temperature: a = 7.494 Å and c = 5.341 Å (Han et al., Journal of Solid State Chemistry, 2016; COD 1561543). The relaxed volume is 0.4% smaller. In the measured cell, the relaxed fractional coordinates put every atom within 0.03 Å of its measured place."], "notes_on_the_results": {"notes": ["Relaxed Na₃MoO₄Cl: space group P4/nmm, 18 atoms in the primitive cell, 16.60 Å³ per atom, 2.94 g/cm³", "Neighbours: Na1 has 4 O at 2.35 Å and 2 Cl at 2.57 and 2.75 Å [NaO₄Cl₂ octahedron, angles 82 to 98°]. Na2 has 4 O at 2.50 Å and 2 Cl at 2.78 Å [NaO₄Cl₂ octahedron, angles 79 to 101°]. Mo has 4 O at 1.78 Å [MoO₄ tetrahedron]. O has 1 Mo at 1.78 Å and 3 Na (1 at 2.35 and 2 at 2.50 Å). Cl has 6 Na (1 at 2.57, 1 at 2.75 and 4 at 2.78 Å). The shortest Na–Na distance is 3.27 Å and Na–Mo 3.76 Å.", "Formation energy: −2.157 eV per atom, from bcc Na (space group Im-3m), bcc Mo (space group Im-3m), O₂ molecules and Cl₂ molecules.", "Magnetism: no moments survive from a start with parallel spins.", "Band gap (optB86b-vdW): 4.29 eV, indirect, from Z to Γ. The least direct gap is 4.32 eV, at Γ."]}, "run_times": {"this_calculation": ["VASP, optB86b-vdW single point, 2 runs (18 atoms): 48 s (72 k-points) and 51 s (16 k-points, spin-polarised, light settings) on 32 vCPUs (AMD EPYC).", "The learned potential PET-OMat, finite-difference Hessian to precondition DFT's relaxation (18 atoms): 9 s on 4 vCPUs (AMD EPYC).", "VASP, optB86b-vdW relaxation (18 atoms, 16 k-points, 3 steps): 2.3 min on 32 vCPUs (AMD EPYC).", "VASP, optB86b-vdW single point with band energies (18 atoms, 45 k-points, bands at 61 k-points): 81 s on 32 vCPUs (Intel Xeon).", "Together these used 2.9 vCPU-hours."]}}